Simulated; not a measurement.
{"formula": "Ba6InI5", "space_group": "C2/m", "property": "Bader charges", "method": {"name": "r²SCAN+rVV10, with Bader's analysis of the density", "program": "our DFT code", "known_error": "In our tests on over 100 crystals, our DFT code's and VASP's mean charges of an element differed by 0.01 e in the median, and by about 0.3 e at most, in perchlorates, where our DFT code's match a calculation with all the electrons."}, "notes": ["A Bader charge is not an oxidation state: in a salt it's usually smaller, and in an alloy it also counts how the atoms share the space.", "Our own script averages the atoms' charges, and gives any maximum of the density on a bond between two like atoms of a non-metal or metalloid to those atoms.", "Electrons between the atoms, as in an electride, count as an atom's unless the density has a maximum there.", "The values leave out spin–orbit coupling."], "values": {"mean_charges_e": {"Ba": 1.2, "In": -2.26, "I": -0.99}, "mean_basin_volumes_Å3": {"Ba": 32.5, "In": 63.0, "I": 52.9}}, "structure": {"cell": {"a": 8.702, "b": 14.865, "c": 8.546, "beta": 109.13}, "sites": [["Ba", "4i", 0.2345, 0, 0.7535], ["Ba", "8j", 0.2381, 0.1599, 0.2381], ["In", "2a", 0, 0, 0], ["I", "2d", 0, 0.5, 0.5], ["I", "4g", 0, 0.3359, 0], ["I", "4h", 0, 0.1751, 0.5]], "relaxed_in": "r²SCAN+rVV10", "starting_structure": "a calculated one from the Alexandria database"}, "ground_state": {"method": "r²SCAN+rVV10", "program": "our DFT code", "energy_above_hull_meV_per_atom": 0, "magnetic_order": "none"}, "run_times": {"this_property": ["Our DFT code, r²SCAN+rVV10 single point with Bader charges (12 atoms, 192 k-points): 16 s on 16 vCPUs (AMD EPYC)."]}}